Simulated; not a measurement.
{"formula": "SmYS2Br2", "space_group": "Pmm2", "property": "effective masses", "method": {"name": "r²SCAN+rVV10 without spin–orbit coupling or phonons, as the bare bands' conductivity masses, averaged over each edge's carriers at 300 K", "program": "Our DFT code and BoltzTraP2 26.3.1", "known_error": "We have no test with 4f electrons in the core, and in our tests against HSE06 with spin–orbit coupling, r²SCAN's mean masses were 8% off for the electrons of 12 semiconductors and 13% off for the holes of nine, which were mostly too light."}, "notes": ["The layers lie in the ab plane.", "A carrier's mass is the harmonic mean over directions.", "The distance to the next band is the least at one k-point, among the states within 0.1 eV of the edge.", "Real 4f levels, which are left out, can lie within the gap, and then take the place of a band edge.", "Values are capped at 50 mₑ. A heavier mass is only rough, and the interpolation's noise can make it far too light.", "The remaining notes are on the crystal's structure and ground state.", "Sm is calculated as trivalent, with its 4f electrons held in the core, so their moment and levels are left out. Its PAW file is pslibrary's, regenerated with an added f projector that was set by agreement with VASP.", "Sm's empty 4f level may really lie below the conduction band, and narrow the gap.", "The gap in r²SCAN+rVV10 is usually too narrow, unless a real 4f level lies inside it."], "caution": "The crystal's structure or ground state is in some doubt; see the notes after the results.", "structure": {"cell": {"a": 4.127, "b": 5.404, "c": 8.002}, "sites": [["Sm", "1a", 0, 0, 0], ["Y", "1d", 0.5, 0.5, 0.291], ["S", "1b", 0, 0.5, 0.065], ["S", "1c", 0.5, 0, 0.2365], ["Br", "1b", 0, 0.5, 0.5308], ["Br", "1c", 0.5, 0, 0.7521]], "relaxed_in": "r²SCAN+rVV10", "starting_structure": "a calculated one from the Open Quantum Materials Database"}, "values": {"electron_mass_mₑ": 0.98, "electron_masses_by_direction_mₑ": {"along a": 0.68, "along c": 0.98, "along b": 1.8}, "electron_mass_within_layers_mₑ": 0.98, "electron_density_of_states_mass_mₑ": 1.3, "effective_density_of_conduction_states_at_300_K_per_cm3": 3.6e+19, "conduction_bottom_at": "Γ", "distance_to_the_next_conduction_band_eV": 0.2, "hole_mass_mₑ": 0.55, "hole_masses_by_direction_mₑ": {"along b": 0.22, "along a": 1.1, "along c": "over 50"}, "hole_mass_within_layers_mₑ": 0.37, "hole_density_of_states_mass_mₑ": 1.6, "effective_density_of_valence_states_at_300_K_per_cm3": 5.2e+19, "valence_top_at": "Γ", "distance_to_the_next_valence_band_eV": 0.07}, "ground_state": {"method": "r²SCAN+rVV10", "program": "our DFT code", "energy_above_hull_meV_per_atom": 29, "magnetic_order_without_4f_moments": "none"}, "notes_on_the_results": {"notes": ["Holes, whose edge lies at Γ: 0.22 mₑ along b, 1.07 along a and 190 along c, with a harmonic mean of 0.55. Within the layers the mass runs from 0.22 mₑ along b to 1.07 along a, with a harmonic mean of 0.37. Their density-of-states mass, with all bands and valleys, is 1.62 mₑ. At the edge's own wavevector, the next band lies 0.14 eV lower. Among the states within 0.1 eV of the edge, that vertical distance falls to about 0.07 eV.", "The remaining notes are on the crystal's structure and ground state.", "The crystal's relaxation moved far from the starting structure."]}, "run_times": {"this_property": ["Our DFT code, r²SCAN+rVV10 single point with band energies (6 atoms, 48 k-points, bands at 64 k-points): 14 s on 4 vCPUs (Intel Xeon).", "Our DFT code, r²SCAN+rVV10 single point with band energies, 5 runs (6 atoms, 48 k-points): from 10 s (bands at 251 k-points) to 55 s (bands at 320 k-points) on 16 vCPUs (Intel Xeon), summing to 2.1 min.", "BoltzTraP2, band interpolation and Boltzmann transport (6 atoms, 5 bands, 809 irreducible k-points): 25 s on 4 vCPUs (AMD EPYC).", "Together these used 37 vCPU-minutes."]}}